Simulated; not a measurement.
{"material": "amorphous Zr₀.₉Ga₀.₁O₁.₉₅ on Si", "family": "amorphous insulators on silicon, germanium and other cubic channels", "design": {"channel": "Si", "host": "Zr", "guest": "Ga", "share": 0.1, "nitrogen": 0}, "what": "one cell of amorphous Zr₀.₉Ga₀.₁O₁.₉₅", "formula": "Ga4Zr31O68", "method": "Quenched from the melt with the learned potential PET-MAD, which also gave the vibrations, and relaxed with its cell in r²SCAN (our DFT code). The gap with vibrations is from one snapshot, so its difference from the gap at rest is noisy. A gap is at Γ. It passes over one filled level for every 20 anions, and up to as many empty ones that are spread over fewer than ten atoms. The optical permittivity is from r²SCAN in VASP.", "check_against_measurements": {"summary": "This method failed its check, against internal photoemission from one group on 12 channels and photoemission from seven groups on silicon. Between channels, a change in the insulator's conduction edge over the channel's valence edge was 0.68 eV off (root mean square), where 0.5 was allowed and predicting no change gives 0.70. A change of insulator was 0.69 eV off for electrons, against 0.64, and 0.87 for holes, against 0.92. Without silica, both were about twice as far off as predicting no change. Against internal photoemission, the conduction edges of insulators other than silica lay 0.5 eV too low on silicon, on average, and 0.5 eV too high on germanium. Barriers for holes were 0.7 eV too high on average, and Al₂O₃'s and HfO₂'s on silicon 0.9 to 2.3 eV too high. Nine of the alloy channels weren't compared, SiGe among them. The channel's gap, which the barrier for electrons subtracts, is unchecked, as are the density, the permittivity and the bonds.", "properties": {}}, "caveats": ["By our own rule, a cell is partly crystallised if its cations' strongest Bragg peak is over half a perfect crystal's. Glassy ones have 0.15 to 0.4 of it, and some lie between.", "The hybrid's gaps of these glasses can miss those of real films by about 2 eV either way. Silica's is 9.9 eV against a measured 8.9 (Afanas'ev and Stesmans, 2000)."], "quench_ps": 13.8, "partly_crystallised": false, "density_g_cm3": 5.195, "optical_permittivity_zz": 4.381, "gap_ev": {"r2scan": 4.075, "hse06": 5.166, "dielectric_dependent_pbe0": 5.73, "dielectric_dependent_pbe0_with_vibrations": 5.454}, "cations": {"Ga": {"anions_around": 4.75, "median_bond_angstrom": 1.894}, "Zr": {"anions_around": 6.355, "median_bond_angstrom": 2.131}}, "largest_force_left_ev_angstrom": 0.03, "structure_from_learned_potential": {"lattice_angstrom": [[11.037, 0.0, 0.0], [0.0, 11.037, 0.0], [0.0, 0.0, 11.037]], "sites_fractional": [["Ga", 0.4301, 0.2552, 0.6186], ["O", 0.4662, 0.5807, 0.8092], ["Zr", 0.9462, 0.2627, 0.5575], ["Zr", 0.7272, 0.7425, 0.1825], ["Zr", 0.8046, 0.9837, 0.387], ["Zr", 0.1232, 0.313, 0.8046], ["O", 0.7905, 0.4176, 0.7923], ["O", 0.1361, 0.7731, 0.3349], ["O", 0.1843, 0.7549, 0.8548], ["O", 0.3287, 0.9219, 0.1622], ["O", 0.1291, 0.8789, 0.0805], ["O", 0.5652, 0.6103, 0.0953], ["Zr", 0.8102, 0.5663, 0.6868], ["O", 0.6661, 0.6757, 0.6124], ["Zr", 0.3937, 0.4118, 0.8555], ["O", 0.253, 0.2927, 0.9479], ["O", 0.5993, 0.2446, 0.1379], ["Zr", 0.4723, 0.6884, 0.6548], ["O", 0.2078, 0.5112, 0.8083], ["Zr", 0.2791, 0.7824, 0.4715], ["Ga", 0.1787, 0.9171, 0.2481], ["Zr", 0.6192, 0.4256, 0.1312], ["O", 0.5171, 0.3554, 0.7194], ["O", 0.8796, 0.1533, 0.4178], ["O", 0.8132, 0.4034, 0.555], ["O", 0.5236, 0.5576, 0.4902], ["Zr", 0.1368, 0.5604, 0.6337], ["O", 0.5847, 0.2195, 0.5244], ["O", 0.3389, 0.0055, 0.8783], ["O", 0.0763, 0.9815, 0.8202], ["O", 0.0713, 0.3485, 0.1519], ["Zr", 0.2545, 0.3135, 0.1248], ["O", 0.99, 0.6278, 0.7462], ["O", 0.8644, 0.8953, 0.7476], ["Zr", 0.5713, 0.2503, 0.3427], ["Zr", 0.8213, 0.4778, 0.3873], ["O", 0.6565, 0.0863, 0.2936], ["O", 0.2651, 0.9559, 0.3998], ["O", 0.1712, 0.6029, 0.0957], ["Zr", 0.5636, 0.6934, 0.9268], ["Zr", 0.9495, 0.9027, 0.091], ["O", 0.6818, 0.965, 0.5171], ["Zr", 0.2739, 0.8714, 0.975], ["O", 0.9648, 0.7698, 0.9251], ["O", 0.0136, 0.2055, 0.9222], ["Zr", 0.0413, 0.8285, 0.7451], ["O", 0.1649, 0.5221, 0.4462], ["O", 0.7702, 0.2109, 0.943], ["O", 0.5691, 0.3779, 0.9398], ["O", 0.7186, 0.3556, 0.306], ["Zr", 0.7163, 0.1004, 0.1009], ["Zr", 0.4923, 0.9762, 0.2289], ["O", 0.5197, 0.8187, 0.7881], ["O", 0.6918, 0.5951, 0.301], ["O", 0.9463, 0.5971, 0.3042], ["O", 0.3644, 0.3124, 0.4698], ["O", 0.0279, 0.0039, 0.2462], ["Zr", 0.0895, 0.4978, 0.2815], ["O", 0.4706, 0.7915, 0.4914], ["O", 0.8948, 0.6164, 0.5278], ["O", 0.5786, 0.8201, 0.2736], ["Zr", 0.0841, 0.612, 0.9309], ["Zr", 0.9062, 0.327, 0.0229], ["O", 0.1072, 0.1952, 0.4564], ["O", 0.3553, 0.6597, 0.3203], ["O", 0.208, 0.1781, 0.2414], ["O", 0.8998, 0.7418, 0.1408], ["O", 0.5716, 0.1015, 0.7463], ["O", 0.5624, 0.007, 0.0734], ["Zr", 0.4262, 0.9785, 0.7298], ["O", 0.4923, 0.4162, 0.28], ["Zr", 0.9732, 0.7514, 0.429], ["Ga", 0.6678, 0.0989, 0.6078], ["O", 0.0517, 0.4018, 0.6453], ["Zr", 0.0183, 0.1918, 0.2831], ["O", 0.39, 0.7339, 0.0093], ["Zr", 0.2778, 0.1406, 0.4286], ["O", 0.9761, 0.3701, 0.3667], ["O", 0.7324, 0.6595, 0.8345], ["O", 0.3177, 0.6076, 0.5827], ["Zr", 0.372, 0.4932, 0.4171], ["O", 0.7925, 0.7891, 0.3699], ["O", 0.3278, 0.8428, 0.6477], ["Zr", 0.3575, 0.6043, 0.1431], ["O", 0.2965, 0.3077, 0.7257], ["O", 0.846, 0.9927, 0.9684], ["O", 0.1119, 0.7464, 0.5766], ["O", 0.8809, 0.1949, 0.1561], ["O", 0.7941, 0.9438, 0.1944], ["O", 0.2696, 0.45, 0.2492], ["O", 0.0354, 0.1831, 0.6967], ["Ga", 0.8042, 0.808, 0.879], ["O", 0.3641, 0.0985, 0.5943], ["O", 0.9477, 0.9162, 0.4873], ["Zr", 0.6683, 0.2937, 0.8098], ["O", 0.7926, 0.452, 0.0853], ["O", 0.4262, 0.1308, 0.3118], ["O", 0.0199, 0.4401, 0.924], ["Zr", 0.9212, 0.0842, 0.8161], ["O", 0.3807, 0.4501, 0.0484], ["O", 0.8046, 0.1708, 0.6813], ["Zr", 0.6239, 0.7125, 0.4336], ["O", 0.6912, 0.8034, 0.0065]]}, "structure_after_r2scan": {"lattice_angstrom": [[10.998, -0.038, -0.012], [-0.038, 11.047, -0.08], [-0.012, -0.08, 11.037]], "sites_fractional": [["Ga", 0.4285, 0.2548, 0.6201], ["O", 0.4684, 0.5806, 0.807], ["Zr", 0.9451, 0.2631, 0.5575], ["Zr", 0.731, 0.737, 0.1814], ["Zr", 0.8068, 0.9827, 0.3849], ["Zr", 0.1218, 0.3169, 0.8053], ["O", 0.7892, 0.4176, 0.7927], ["O", 0.135, 0.7696, 0.332], ["O", 0.1848, 0.7588, 0.8576], ["O", 0.3305, 0.9077, 0.1703], ["O", 0.1298, 0.8976, 0.0773], ["O", 0.5679, 0.6103, 0.094], ["Zr", 0.811, 0.5653, 0.6869], ["O", 0.6695, 0.6737, 0.6078], ["Zr", 0.3945, 0.4137, 0.8567], ["O", 0.251, 0.296, 0.9481], ["O", 0.5974, 0.244, 0.1389], ["Zr", 0.4727, 0.687, 0.6532], ["O", 0.2049, 0.5141, 0.8088], ["Zr", 0.2801, 0.7818, 0.4704], ["Ga", 0.1759, 0.9155, 0.2498], ["Zr", 0.6185, 0.4259, 0.1356], ["O", 0.5176, 0.3539, 0.7213], ["O", 0.8791, 0.1529, 0.4171], ["O", 0.8115, 0.403, 0.5553], ["O", 0.5189, 0.5599, 0.4904], ["Zr", 0.1341, 0.561, 0.6322], ["O", 0.5828, 0.2179, 0.5241], ["O", 0.3434, 0.0027, 0.8802], ["O", 0.0808, 0.9866, 0.81], ["O", 0.0723, 0.349, 0.1509], ["Zr", 0.2573, 0.3148, 0.125], ["O", 0.9912, 0.6288, 0.7484], ["O", 0.8678, 0.8955, 0.7453], ["Zr", 0.568, 0.2484, 0.3426], ["Zr", 0.8205, 0.4763, 0.3889], ["O", 0.6555, 0.0849, 0.2918], ["O", 0.2599, 0.9548, 0.4037], ["O", 0.1722, 0.6109, 0.0949], ["Zr", 0.5648, 0.6942, 0.9266], ["Zr", 0.9483, 0.9043, 0.0894], ["O", 0.6832, 0.966, 0.5139], ["Zr", 0.2776, 0.8721, 0.9786], ["O", 0.9656, 0.7754, 0.9253], ["O", 0.0108, 0.208, 0.9199], ["Zr", 0.0456, 0.8286, 0.7453], ["O", 0.1624, 0.5212, 0.4445], ["O", 0.7659, 0.2127, 0.9467], ["O", 0.5669, 0.378, 0.9422], ["O", 0.716, 0.354, 0.3089], ["Zr", 0.7147, 0.1, 0.1004], ["Zr", 0.495, 0.9717, 0.2319], ["O", 0.5239, 0.8183, 0.7875], ["O", 0.6896, 0.5906, 0.299], ["O", 0.9425, 0.5959, 0.3039], ["O", 0.3632, 0.3115, 0.4716], ["O", 0.0256, 0.0034, 0.2511], ["Zr", 0.0869, 0.4995, 0.2788], ["O", 0.4715, 0.7941, 0.4917], ["O", 0.9019, 0.6137, 0.5301], ["O", 0.5816, 0.8164, 0.271], ["Zr", 0.0827, 0.6136, 0.9312], ["Zr", 0.9061, 0.3263, 0.0246], ["O", 0.1066, 0.1965, 0.456], ["O", 0.3566, 0.66, 0.3234], ["O", 0.2088, 0.1801, 0.2417], ["O", 0.9051, 0.7418, 0.1418], ["O", 0.5741, 0.1006, 0.7462], ["O", 0.5599, 0.0039, 0.0749], ["Zr", 0.4289, 0.9765, 0.7304], ["O", 0.4875, 0.411, 0.281], ["Zr", 0.973, 0.7504, 0.4283], ["Ga", 0.6676, 0.0996, 0.6058], ["O", 0.0498, 0.4028, 0.6451], ["Zr", 0.0193, 0.1925, 0.2828], ["O", 0.3927, 0.7335, 0.0077], ["Zr", 0.2763, 0.1389, 0.4308], ["O", 0.975, 0.3702, 0.3653], ["O", 0.734, 0.6601, 0.832], ["O", 0.3155, 0.6063, 0.5818], ["Zr", 0.367, 0.491, 0.4175], ["O", 0.792, 0.7861, 0.3693], ["O", 0.3302, 0.8391, 0.6491], ["Zr", 0.3576, 0.6093, 0.1437], ["O", 0.2956, 0.3105, 0.7264], ["O", 0.8468, 0.9951, 0.966], ["O", 0.1127, 0.7476, 0.5757], ["O", 0.8816, 0.1932, 0.1562], ["O", 0.7939, 0.9423, 0.1928], ["O", 0.2675, 0.4549, 0.2478], ["O", 0.0362, 0.1858, 0.695], ["Ga", 0.8049, 0.8104, 0.8757], ["O", 0.3634, 0.0971, 0.5964], ["O", 0.9492, 0.9161, 0.4842], ["Zr", 0.6676, 0.2925, 0.8119], ["O", 0.7924, 0.4509, 0.0896], ["O", 0.4246, 0.125, 0.3143], ["O", 0.0176, 0.4425, 0.9274], ["Zr", 0.9244, 0.0825, 0.8105], ["O", 0.3797, 0.4537, 0.0501], ["O", 0.8051, 0.1707, 0.68], ["Zr", 0.6215, 0.7111, 0.4308], ["O", 0.6953, 0.8018, 0.0068]]}, "run_times": ["r²SCAN and HSE06 on the channel's crystal in our DFT code (8 atoms): 26 s on 16 vCPUs (Intel Xeon).", "melt, quench and vibrations of the glass with PET-MAD, 6 runs (103 atoms): 2,707 to 3,228 s each on 4 vCPUs (AMD EPYC).", "r²SCAN relaxation of the glass in our DFT code, 6 runs (103 atoms): 132 to 308 s each on 16 vCPUs (AMD EPYC).", "levels of the glass in our DFT code, once with HSE06 and twice with dielectric-dependent PBE0, 6 runs (103 atoms): 269 to 403 s each on 16 vCPUs (AMD EPYC, Intel Xeon).", "melt and quench of the insulator on the channel with PET-MAD, 10 runs (216 atoms): 821 to 1,651 s each on 16 vCPUs (AMD EPYC).", "r²SCAN relaxation of the stack in our DFT code, 10 runs (216 atoms): 132 to 381 s each on 16 vCPUs (AMD EPYC, Intel Xeon)."]}